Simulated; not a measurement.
{"formula": "Gd2Ge2O7", "space_group": "P1", "property": "orbital make-up of the electronic states", "method": {"name": "r²SCAN, with Löwdin's projections of the states", "program": "our DFT code", "known_error": "In our tests on 61 crystals, our DFT code and VASP agreed within 0.05 eV on a centre and 1 point on a share nine times in ten, but another choice of orbitals often changes a share by 10 to 60% of itself, and typically moves a centre by 0.1 eV, or by 0.3 for an early metal's d and 0.7 for a metal's p."}, "notes": ["Our DFT code projects the states on free atoms' orbitals, made orthogonal by Löwdin's method, and our own script averages over energy, so counts and shares are approximate.", "A shell's centre is the mean energy of the middle 80% of its filled states, over all its element's atoms, and its marks are the means around their 10% and 90% points. Its count includes its share of the bonds, so a formally empty shell has one too.", "What a shell has below the lowest energy that is counted, as in the 2s bands of N, O and F, is left out, so its count can be short.", "r²SCAN puts Gd's filled 4f states about 3 eV too high, and its empty ones too low.", "Energies are from the valence-band top, and states are counted down to −12 eV, or −17 for Ge 4s. A shell may have gaps between its marks, so its centre is a mean and needn't be a level. Weight in a distant band can pull a mark far out, and the centre too.", "The shares of the highest filled and the lowest empty state are means over any states that are degenerate with them. Those within 0.3 eV can differ, since a flatter band nearby can outweigh that state.", "The rest of the states lies in shells that aren't named, such as most elements' outer s, or in no orbital, as between the atoms. At the lowest empty state it is so large that the named shells are a poor description. Most metals' empty p shells aren't projected on, so their neighbours' counts and shares take in part of that weight.", "The d shell of Gd is wide enough to take in part of the neighbours' states, so its weight in the filled states can be too high.", "These states are calculated without spin–orbit coupling, which would split Gd 4f.", "The remaining notes are on the crystal's structure and ground state.", "A crystal with this formula and space group has been made, but this one began from another, predicted structure, and needn't have the same arrangement of atoms.", "The gap in r²SCAN is typically 20 to 30% too narrow, by our tests.", "r²SCAN can choose the wrong magnetic order, or give one to a crystal that really has none."], "caution": "The crystal's structure or ground state is in some doubt; see the notes after the results.", "values": {"filled_shells": {"Gd 5d": {"electrons_per_atom": 1.1, "centre_eV": -2.62, "lower_mark_eV": -4.9, "upper_mark_eV": -1.0}, "Gd 4f": {"electrons_per_atom": 7.1, "centre_eV": -2.32, "lower_mark_eV": -2.7, "upper_mark_eV": -1.7}, "Ge 4s": {"electrons_per_atom": 0.6, "centre_eV": -6.73, "lower_mark_eV": -9.0, "upper_mark_eV": -5.1}, "Ge 4p": {"electrons_per_atom": 1.0, "centre_eV": -3.8, "lower_mark_eV": -4.9, "upper_mark_eV": -2.0}, "O 2p": {"electrons_per_atom": 5.0, "centre_eV": -2.12, "lower_mark_eV": -4.9, "upper_mark_eV": -0.5}}, "shares_within_0.3_eV_of_the_valence_band_top_percent": {"O 2p": 94, "Gd 4f": 2, "Gd 5d": 1, "Ge 4p": 1, "the rest": 2}, "shares_within_0.3_eV_of_the_conduction_band_bottom_percent": {"Gd 4f": 97, "O 2p": 1, "Gd 5d": 1, "the rest": 1}, "shares_of_the_highest_filled_state_percent": {"O 2p": 92, "Gd 4f": 4, "Gd 5d": 1, "Ge 4p": 1, "the rest": 2}, "shares_of_the_lowest_empty_state_percent": {"Ge 4s": 17, "Gd 4f": 15, "O 2p": 9, "Gd 5d": 2, "Ge 4p": 1, "the rest": 56}}, "structure": {"cell": {"a": 6.749, "b": 6.846, "c": 6.899, "alpha": 64.54, "beta": 86.8, "gamma": 87.49}, "sites": [["Gd", "1a", 0, 0, 0], ["Gd", "1a", 0.0619, 0.5107, 0.4908], ["Gd", "1a", 0.3028, 0.9784, 0.4982], ["Gd", "1a", 0.5803, 0.4293, 0.8476], ["Ge", "1a", 0.1137, 0.4714, 0.9784], ["Ge", "1a", 0.4708, 0.8707, 0.0381], ["Ge", "1a", 0.5661, 0.4263, 0.353], ["Ge", "1a", 0.8062, 0.9903, 0.5044], ["O", "1a", 0.0229, 0.6132, 0.1231], ["O", "1a", 0.2539, 0.6055, 0.7328], ["O", "1a", 0.2586, 0.2361, 0.1087], ["O", "1a", 0.2902, 0.9591, 0.8509], ["O", "1a", 0.3412, 0.3245, 0.4805], ["O", "1a", 0.3596, 0.7835, 0.2957], ["O", "1a", 0.5656, 0.6052, 0.0761], ["O", "1a", 0.62, 0.8194, 0.6553], ["O", "1a", 0.6606, 0.054, 0.9663], ["O", "1a", 0.6686, 0.2043, 0.3033], ["O", "1a", 0.7151, 0.4824, 0.5148], ["O", "1a", 0.9253, 0.3816, 0.8667], ["O", "1a", 0.9734, 0.8768, 0.373], ["O", "1a", 0.978, 0.0956, 0.6153]], "relaxed_in": "r²SCAN", "starting_structure": "a calculated one from the Open Quantum Materials Database"}, "ground_state": {"method": "r²SCAN", "program": "our DFT code", "energy_above_hull_meV_per_atom": 15, "magnetic_order": "ferrimagnetic", "kind_of_order_is_decided_in_this_method": false}, "notes_on_the_results": {"notes": ["The remaining notes are on the crystal's structure and ground state.", "The crystal lies 15 meV per atom above another structure of this formula, one from OQMD in space group P4_12_12.", "The magnetic order is undecided, since the lowest states are too close to rank with confidence. Its opposed Gd moments are equal, as in an antiferromagnet, and it counts as ferrimagnetic only because no symmetry relates their sites."]}, "run_times": {"this_property": ["Our DFT code, r²SCAN single point with density of states (22 atoms, 4×4×4 k-mesh, 9×9×9 k-mesh for the density of states, spin-polarised): 7.0 min on 16 vCPUs (AMD EPYC)."]}}